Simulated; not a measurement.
{"formula": "Y5Zn2Se2", "space_group": "Cmce", "property": "magnetic ground state among collinear orders", "method": {"name": "r²SCAN", "program": "dft", "known_error": "On metals with no moment on V to Ni or in an f shell in our tests, it told rightly whether a magnet has a net moment or is an antiferromagnet in 4 of 7, gave moments to 7 of 18 that have no magnetic order, and made weak magnets' moments several times too large. Its competing phases and elements may have used any of our builds. Put on one zero, their energies agreed within 0.13 meV per atom in nine of ten, but about one magnetic run in fifty ended in another state."}, "notes": ["The moments are spins alone, and a site's is that within a sphere whose radius is about 0.4 of its atom's shortest bond.", "A label such as Y1 counts that element's sites, in the structure's order.", "The polarisation is averaged over about 0.1 eV."], "caution": "Some of these results are doubtful; see the notes after them.", "values": {"magnetic_order": "ferromagnetic", "kind_of_order_is_decided_in_this_method": false, "net_moment_μB_per_formula_unit": 0.77, "magnetisation_T": 0.041, "site_moments_μB": {"Y1": 0.05, "Y2": 0.07}, "spin_polarisation_at_fermi_level_percent": 35, "list_of_orders": [{"order": "parallel spins", "energy_meV_per_magnetic_atom": 0}, {"order": "no moments", "energy_meV_per_magnetic_atom": 1.9}]}, "structure": {"cell": {"a": 14.847, "b": 7.715, "c": 7.64}, "sites": [["Y", "4a", 0, 0, 0], ["Y", "16g", 0.1357, 0.169, 0.3379], ["Zn", "8f", 0, 0.1249, 0.6215], ["Se", "8d", 0.2004, 0, 0]], "relaxed_in": "r²SCAN", "starting_structure": "a calculated one from the Alexandria database"}, "ground_state": {"method": "r²SCAN", "program": "dft", "energy_above_hull_meV_per_atom": 78}, "notes_on_the_results": {"notes": ["By their coarse meshes of k-points, the list's energies can be several meV off.", "The magnetic order is undecided, since the lowest states are too close to rank with confidence. One of them has no moments, and the values are for another. The pairs that Se bridges at over 140° are Y–Se–Y at 5.68 to 5.78 Å (142 to 144°). DFT often gives a metal weak moments that the real one lacks, so this one's may not be real.", "This is the lowest state found from eight collinear starts. The list's distances and energies, per Y, are from rougher runs with fewer k-points, on the structure relaxed from parallel spins. With the full k-points, and relaxed only where that promised a gain, the best other state lies 1.3 meV per Y higher."]}}